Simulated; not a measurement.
{"material": "amorphous Ge₀.₉Tb₀.₁O₁.₉₅ on GaN", "family": "amorphous insulators on GaN and silicon carbide", "design": {"channel": "GaN", "host": "Ge", "guest": "Tb", "share": 0.1, "nitrogen": 0}, "what": "band alignment of amorphous Ge₀.₉Tb₀.₁O₁.₉₅ on GaN(0001)", "method": "The line-up is the mean of 10 stacks in r²SCAN, and the insulator's edges are the median of 6 vibrating cells in dielectric-dependent PBE0. All were quenched with the learned potential PET-MAD. The channel's edges are HSE06's, with spin–orbit coupling. The code is our DFT code, but for the channel's lattice and spin–orbit shift and the permittivity, which are VASP's. The interfaces are abrupt, with no interlayer. A stack has a gap if r²SCAN gives it over 0.3 eV at its one k-point. The others are averaged in, and the barriers are unsound if they are the majority. The optical permittivity is from r²SCAN in VASP.", "check_against_measurements": {"summary": "Barriers for holes were compared with 18 photoemission values from three groups, mostly of simple oxides on GaN. A change of insulator within one group's values was 0.63 eV off, against 1.03 eV for predicting no change, but among the metal oxides alone it was hardly better than predicting no change. Barriers for electrons failed the same check (1.6 eV off, no better than no change), and oxynitrides, the interface's own dipole and the other properties are unchecked.", "properties": {"barrier for holes": {"bar": "missed, with an error in a change of 0.63 eV, where 0.5 was allowed and predicting no change gives 1.03", "least_change_taken_as_resolved": "0.65 eV"}}, "failed": {"barrier for electrons": "an error in a change of 1.63 eV, against a bar of 0.50 and 1.60 for predicting no change"}}, "known_limit": "Against 12 measured cases on GaN and SiC, ten of this method's conduction edges were within about 0.8 eV, as often high as low. MgO's was about 3 eV too low, and that of an oxide of Al and Ti 1.5 eV too high. So a change in the barrier for electrons between insulators was no better than predicting none. Where our DFT code holds a lanthanide's 4f shell in the core, it uses pslibrary's PAW files with an added f projector. That projector was set by agreement with VASP, so a repeat in VASP isn't wholly independent.", "caveats": ["The learned potential treated Tb as Y. DFT has Tb with its 4f shell in the core, so the edges leave out any 4f levels.", "By our own rule, a cell is partly crystallised if its cations' strongest Bragg peak is over half a perfect crystal's. Glassy ones have 0.15 to 0.4 of it, and some lie between.", "The hybrid's gaps of these glasses can miss those of real films by about 2 eV either way. Silica's is 9.9 eV against a measured 8.9 (Afanas'ev and Stesmans, 2000), and MgO's barriers on GaN are 2.3 eV for holes and 0.1 for electrons, against a measured 1.2 and 2.8 (Supardan and colleagues, 2019)."], "percent_of_stacks_with_a_gap": 100.0, "channel_gap_ev": 3.154, "values": {"electron_barrier_ev": 1.116, "hole_barrier_ev": 2.202, "insulator_gap_ev": 6.472, "density_g_cm3": 3.913, "optical_permittivity": 2.639}, "standard_errors_of_sampling": {"electron_barrier_ev": 0.127, "hole_barrier_ev": 0.123, "insulator_gap_ev": 0.056, "density_g_cm3": 0.063, "optical_permittivity": 0.045}, "partly_crystallised_but_counted_with_the_rest": {"stacks": "0 of 10", "cells_of_the_glass": "0 of 6"}, "definitions": "The barrier for holes is the channel's valence edge less the insulator's, and that for electrons is the insulator's conduction edge less the channel's. By our own rule, the glass's valence edge passes over one filled level for every 20 anions, which in oxides usually puts it 0.2 to 0.7 eV under the highest, and with nitrogen can put it further. Its conduction edge passes over up to as many empty levels that are spread over fewer than ten atoms.", "run_times": ["r²SCAN and HSE06 on the channel's crystal in our DFT code (4 atoms): 11 s on 16 vCPUs (Intel Xeon).", "melt, quench and vibrations of the glass with PET-MAD, 6 runs (112 atoms): 1,590 to 2,418 s each on 4 vCPUs (AMD EPYC, Intel Xeon).", "r²SCAN relaxation of the glass in our DFT code, 6 runs (112 atoms): 194 to 438 s each on 16 vCPUs (AMD EPYC, Intel Xeon).", "levels of the glass in our DFT code, once with HSE06 and twice with dielectric-dependent PBE0, 6 runs (112 atoms): 429 to 1,255 s each on 16 vCPUs (AMD EPYC, Intel Xeon).", "melt and quench of the insulator on the channel with PET-MAD, 10 runs (295 atoms): 761 to 1,491 s each on 16 vCPUs (AMD EPYC, Intel Xeon).", "r²SCAN relaxation of the stack in our DFT code, 10 runs (385 atoms): 508 to 1,031 s each on 16 vCPUs (AMD EPYC, Intel Xeon)."]}